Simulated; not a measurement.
{"formula": "ScNi4Sn", "space_group": "F-43m", "property": "electron–phonon coupling and superconductivity", "method": {"name": "Harmonic phonons and their coupling to the electrons by linear response in r²SCAN, without spin–orbit coupling, and then the isotropic Eliashberg equations, with an assumed μ* of 0.13, the conventional value (arXiv:cond-mat/9604124), which we take at the phonons' root mean square energy", "program": "dft", "known_error": "In our tests on 39 superconductors it gave 0.3 to 5.5 times the measured transition temperature, and typically 1.3 times, on 20 its λ was typically 1.5 times the value inferred from experiment, and a few metals that hardly superconduct, or don't, got transitions of up to 12 K."}, "notes": ["The mesh of phonons stands for a supercell 12 Å wide. The electrons' smearing of 0.4 eV, with which the phonons were calculated, can hide a weak charge-density wave. For the sums over the Fermi surface, the phonons and their coupling were interpolated onto a much denser mesh.", "In our test, V and two compounds of Ni got three to five times their measured transitions, and other crystals that are rich in V, Cr or Ni may too.", "A transition temperature of zero means that none was found down to 0.1 K.", "Our own script gets the gap at 0 K, which is Δ and not 2Δ, from the isotropic transition by Mitrović's fit, the coherence length from that gap, and the penetration depth from λ and the plasma energy, as means over directions for a crystal without defects."], "caution": "Some of these results are doubtful; see the notes after them.", "values": {"electron_phonon_coupling_lambda": 0.38, "lambda_by_the_element_that_moves": {"Sc": 0.04, "Ni": 0.25, "Sn": 0.09}, "three_lowest_branches_share_of_lambda_percent": 42, "most_strongly_coupled_share_of_the_zone_that_gives_half_of_lambda_percent": 44, "superconducting_temperature_K": 0.18, "superconducting_temperature_at_other_mu_star_K": {"0.10": 0.46, "0.16": 0}, "superconducting_temperature_anisotropic_K": 0.28, "superconducting_temperature_by_mcmillans_formula_K": 0.21, "superconducting_temperature_by_allen_and_dynes_formula_K": 0.21, "superconducting_gap_meV": 0.028, "london_penetration_depth_nm": 78, "coherence_length_nm": 1500, "sommerfeld_coefficient_with_phonon_enhancement_mJ_per_K2_per_mol_of_formula_units": 12, "states_of_both_spins_at_fermi_level_per_eV_per_atom": 0.6, "plasma_energy_eV": 3.0, "root_mean_square_fermi_speed_1e6_m_per_s": 0.27, "coupling_weighted_logarithmic_mean_phonon_energy_meV": 13, "coupling_weighted_root_mean_square_phonon_energy_meV": 18, "lambda_times_mean_square_phonon_energy_meV2": 120, "phonon_energy_below_which_half_of_lambda_lies_meV": 12, "highest_phonon_energy_meV": 43}, "structure": {"cell": {"a": 6.837}, "sites": [["Sc", "4a", 0, 0, 0], ["Ni", "16e", 0.6249, 0.6249, 0.6249], ["Sn", "4c", 0.25, 0.25, 0.25]], "relaxed_in": "r²SCAN", "starting_structure": "a measured one from the Crystallography Open Database"}, "ground_state": {"method": "r²SCAN", "program": "dft", "energy_above_hull_meV_per_atom": 0, "magnetic_order": "none"}, "notes_on_the_results": {"notes": ["The density of states is averaged over much less than 0.1 eV, and a mean over that range differs from it.", "The anisotropic transition temperature is from equations that let the gap vary over the Fermi surface, and follow the density of states away from the Fermi level. At a quarter of that temperature, the middle 90% of the states at the Fermi level have gaps of 0.032 to 0.059 meV, a spread of 71% of their mean. With a transition under 1 K, that spread is unsure, and isn't among the values.", "With an eighth of the points on the mesh for the Fermi surface, λ comes out 18% higher, and the transition 0.4 K higher. That is usually mostly the coarser mesh's own error, and no error bar. The full mesh's density of states is within 3% of the converged one. The phonons' own mesh wasn't refined. At q = (0.5, 0.5, 0.5) in the reciprocal axes of the cell that is given, where a distortion would double the primitive cell, the phonons are merely interpolated, so an instability there could be missed."]}, "run_times": {"this_property": ["r²SCAN single point, 2 runs (6 atoms): 6 s (5×5×5 k-mesh) and 9 s (10×10×10 k-mesh) on 4 vCPUs (AMD EPYC).", "r²SCAN relaxation (6 atoms, 8×8×8 k-mesh, 2 steps): 8 s on 4 vCPUs (AMD EPYC).", "r²SCAN DFPT electron–phonon coupling with its ground state, Boltzmann resistivity and Eliashberg equations (6 atoms, 432 k-points, 16-point q-mesh, 8,192-point fine k- and q-mesh): 48 min on 16 vCPUs (AMD EPYC).", "Together these used 13 vCPU-hours."]}}